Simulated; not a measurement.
{"formula": "K7BaLu2B15O30", "space_group": "R32", "property": "electric field gradients and quadrupole couplings", "method": {"name": "r²SCAN", "program": "dft", "known_error": "In our tests on 74 crystals, 83 quadrupole couplings of various elements lay typically 10% from the measured ones, and within 25% four times in five, though small ones can be far off."}, "notes": ["The gradients are for atoms at rest. Vzz is the tensor's principal value of largest size. A coupling is the size of eQVzz/h, for the isotope's tabulated quadrupole moment Q (Stone, IAEA, INDC(NDS)-0833, 2021). A site's number counts its element's sites in the structure's order.", "Spin–orbit coupling is left out, which can move the gradients at and beside Lu. In our tests it moved some heavy elements' by next to nothing, and Bi's in Bi₂Se₃ by over half.", "The remaining notes are on the crystal's structure and ground state.", "The gap in r²SCAN is typically 20 to 30% too narrow, by our tests."], "structure": {"cell": {"a": 12.936, "c": 15.73}, "sites": [["K", "3a", 0, 0, 0], ["K", "9d", 0.4892, 0, 0], ["K", "9e", 0.4649, 0, 0.5], ["Ba", "3b", 0, 0, 0.5], ["Lu", "6c", 0, 0, 0.2695], ["B", "9d", 0.7494, 0, 0], ["B", "18f", 0.0797, 0.544, 0.2869], ["B", "18f", 0.0998, 0.8713, 0.1312], ["O", "18f", 0.0047, 0.8179, 0.0761], ["O", "18f", 0.0086, 0.4756, 0.2183], ["O", "18f", 0.0356, 0.5964, 0.3408], ["O", "18f", 0.0364, 0.1448, 0.6318], ["O", "18f", 0.0634, 0.1652, 0.1976]], "relaxed_in": "r²SCAN", "starting_structure": "a measured one from the Crystallography Open Database"}, "values": {"sites": {"K1": {"Vzz_1e21_V_per_m2": 1.17, "asymmetry": 0.0, "isotope": "39K", "quadrupole_coupling_size_MHz": 1.71, "highest_NQR_line_MHz": 0.856}, "K2": {"Vzz_1e21_V_per_m2": -3.03, "asymmetry": 0.24, "isotope": "39K", "quadrupole_coupling_size_MHz": 4.42, "highest_NQR_line_MHz": 2.23}, "K3": {"Vzz_1e21_V_per_m2": -2.05, "asymmetry": 0.53, "isotope": "39K", "quadrupole_coupling_size_MHz": 2.99, "highest_NQR_line_MHz": 1.56}, "Ba": {"Vzz_1e21_V_per_m2": -28.9, "asymmetry": 0.0, "isotope": "137Ba", "quadrupole_coupling_size_MHz": 165, "highest_NQR_line_MHz": 82.4}, "Lu": {"Vzz_1e21_V_per_m2": -6.28, "asymmetry": 0.0, "isotope": "175Lu", "quadrupole_coupling_size_MHz": 530, "highest_NQR_line_MHz": 114}, "B1": {"Vzz_1e21_V_per_m2": -0.31, "asymmetry": 0.21, "Vzz_axis": "at 50° to its shortest bond (to O)", "isotope": "11B", "quadrupole_coupling_size_MHz": 0.309, "highest_NQR_line_MHz": 0.156}, "B2": {"Vzz_1e21_V_per_m2": 2.53, "asymmetry": 0.46, "Vzz_axis": "at 90° to its shortest bond (to O)", "isotope": "11B", "quadrupole_coupling_size_MHz": 2.48, "highest_NQR_line_MHz": 1.28}, "B3": {"Vzz_1e21_V_per_m2": 2.53, "asymmetry": 0.5, "Vzz_axis": "at 90° to its shortest bond (to O)", "isotope": "11B", "quadrupole_coupling_size_MHz": 2.48, "highest_NQR_line_MHz": 1.29}, "O1": {"Vzz_1e21_V_per_m2": 8.25, "asymmetry": 0.1, "isotope": "17O", "quadrupole_coupling_size_MHz": 5.11, "highest_NQR_line_MHz": 1.53}, "O2": {"Vzz_1e21_V_per_m2": 7.7, "asymmetry": 0.63, "isotope": "17O", "quadrupole_coupling_size_MHz": 4.77, "highest_NQR_line_MHz": 1.34}, "O3": {"Vzz_1e21_V_per_m2": 7.99, "asymmetry": 0.13, "isotope": "17O", "quadrupole_coupling_size_MHz": 4.95, "highest_NQR_line_MHz": 1.48}, "O4": {"Vzz_1e21_V_per_m2": -5.97, "asymmetry": 0.72, "isotope": "17O", "quadrupole_coupling_size_MHz": 3.7, "highest_NQR_line_MHz": 1.02}, "O5": {"Vzz_1e21_V_per_m2": -6.49, "asymmetry": 0.59, "isotope": "17O", "quadrupole_coupling_size_MHz": 4.02, "highest_NQR_line_MHz": 1.14}}}, "ground_state": {"method": "r²SCAN", "program": "dft", "energy_above_hull_meV_per_atom": 4, "magnetic_order": "none"}, "notes_on_the_results": {"notes": ["By Löwdin's projections, B1's p orbital along the axis of Vzz holds 0.58 electrons, and the two across it 0.59 each on average; B2's p orbital along the axis of Vzz holds 0.56 electrons, and the two across it 0.63 each on average; B3's p orbital along the axis of Vzz holds 0.56 electrons, and the two across it 0.63 each on average. These counts move charge from anions to cations, so they compare only between sites with like neighbours, and to about 0.03 electron. In our tests an imbalance of under 0.2 electron followed the gradient poorly."]}, "run_times": {"this_property": ["r²SCAN single point with electric field gradients (55 atoms, 54 k-points): 29 s on 16 vCPUs (AMD EPYC).", "r²SCAN single point (55 atoms, 54 k-points): 56 s on 16 vCPUs (AMD EPYC).", "Together these used 23 vCPU-minutes."]}}